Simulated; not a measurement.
{"formula": "Ni2Pd", "space_group": "Pnma", "property": "magnetic ground state among collinear orders", "method": {"name": "r²SCAN", "program": "dft", "known_error": "On metals of V to Ni other than oxides and halides in our tests, it told rightly whether a magnet has a net moment or is an antiferromagnet in 82 of 96, made strong magnets' net moments 14% too large on average, and gave moments to 13 of 22 that have no magnetic order. Its competing phases and elements may have used any of our builds. Put on one zero, their energies agreed within 0.13 meV per atom in nine of ten, but about one magnetic run in fifty ended in another state."}, "notes": ["The moments are spins alone, and a site's is that within a sphere whose radius is about 0.4 of its atom's shortest bond.", "A label such as Ni1 counts that element's sites, in the structure's order.", "Moments that are too large can reverse the polarisation's sign, as they do in iron.", "In our tests r²SCAN made most magnetic metals' net moments too large, a few by over half. A weak moment can be several times too large, and even a large one may not be real."], "caution": "Some of these results are doubtful; see the notes after them.", "values": {"magnetic_order": "ferromagnetic", "kind_of_order_is_decided_in_this_method": true, "net_moment_μB_per_formula_unit": 1.85, "magnetisation_T": 0.59, "site_moments_μB": {"Ni1": 0.87, "Ni2": 0.91, "Pd": 0.24}, "spin_polarisation_at_fermi_level_percent": -77, "list_of_orders": [{"order": "parallel spins", "energy_meV_per_magnetic_atom": 0}, {"order": "spins opposed in none of the Ni1–Ni2 pairs at 2.44 Å, half of the Ni1–Ni1 pairs at 2.49 Å and none at 4.55 Å", "energy_meV_per_magnetic_atom": 48}, {"order": "spins opposed in none of the Ni1–Ni2 pairs at 2.44 Å, half of the Ni1–Ni1 pairs at 2.49 Å and all at 4.55 Å", "energy_meV_per_magnetic_atom": 53}, {"order": "spins opposed in all of the Ni1–Ni2 pairs at 2.44 Å, all of the Ni1–Ni1 pairs at 2.49 Å and none at 4.55 Å (0.5 to 0.8 μB on Ni)", "energy_meV_per_magnetic_atom": 127}]}, "structure": {"cell": {"a": 4.507, "b": 4.226, "c": 7.668}, "sites": [["Ni", "4c", 0.1456, 0.25, 0.0079], ["Ni", "4c", 0.1843, 0.25, 0.325], ["Pd", "4c", 0.146, 0.25, 0.6544]], "relaxed_in": "r²SCAN", "starting_structure": "a calculated one from the Alexandria database"}, "ground_state": {"method": "r²SCAN", "program": "dft", "energy_above_hull_meV_per_atom": 77}, "notes_on_the_results": {"notes": ["By their coarse meshes of k-points, the list's energies can be several meV off.", "The polarisation is averaged over about 0.1 eV, and is negative since it favours the minority spin.", "Another structure of this formula, one from Alexandria in space group I4/mmm, lies 30 meV per atom below the crystal.", "This is the lowest state found from 18 collinear starts. The list's distances and energies, per Ni, are from rougher runs with fewer k-points, on the structure relaxed from parallel spins. With the two compared states relaxed and with the full k-points, the best other state lies 41 meV per Ni higher. The list leaves out further states, from +68 up."]}}